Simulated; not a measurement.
{"formula": "La2O2Te", "space_group": "P6_3/mmc", "property": "refractive index and optical absorption", "method": {"name": "r²SCAN by independent particles, moved to HSE06's gap, without excitons, local fields, phonons or spin–orbit coupling", "program": "dft", "known_error": "In our tests on 54 crystals with direct gaps over 1.2 eV, it missed the refractive index measured below the gap by 3% on average, while Abbe numbers were about a quarter too high, and absorption near the edge was often only half the measured."}, "notes": ["If p, d or f levels of Te form a band edge, spin–orbit coupling mixes them, which can brighten a weak or forbidden transition, though not one that parity forbids, and can shrink the spread between polarisations. r²SCAN misplaces the f levels of La, so the transitions from or to them are unreliable.", "The onsets share the error of HSE06's gap. In our tests on 150 semiconductors to which it gave 1 to 4 eV, HSE06 missed the measured gap by 0.3 eV on average, and was up to about 1 eV too narrow in ionic ones.", "The remaining notes are on the crystal's structure and ground state.", "The gap in r²SCAN is typically 20 to 30% too narrow, by our tests.", "With spin–orbit coupling a gap in r²SCAN is usually too narrow, so it needn't be nearer the real one than the gap without."], "caution": "Some of these results are doubtful; see the notes after them.", "structure": {"cell": {"a": 4.151, "c": 15.225}, "sites": [["La", "4f", "1/3", "2/3", 0.0985], ["O", "4f", "1/3", "2/3", 0.5585], ["Te", "2b", 0, 0, 0.25]], "relaxed_in": "r²SCAN", "starting_structure": "a guess, made by putting other elements into another crystal's structure, and relaxing or resizing it with learned potentials"}, "values": {"refractive_index_at_long_wavelengths": 2.4, "electronic_permittivity": 5.77, "refractive_index_at_589_nm": 2.58, "refractive_index_at_589_nm_by_polarisation": {"across c": 2.55, "along c": 2.64}, "birefringence_at_long_wavelengths": 0.119, "birefringence_at_589_nm": 0.087, "abbe_number": null, "onset_of_direct_absorption_at_1_per_μm_eV": 2.34, "onset_above_band_gap_eV": 0.4, "onset_of_direct_absorption_at_10_per_μm_eV": 3.26, "direct_absorption_at_589_nm_per_μm": 0.18, "efficiency_of_an_ideal_solar_cell_0.5_μm_thick_by_direct_absorption_percent": 13.3}, "ground_state": {"method": "r²SCAN", "program": "dft", "energy_above_hull_meV_per_atom": 115, "magnetic_order": "none"}, "notes_on_the_results": {"notes": ["Every transition is moved up by 0.52 eV, which makes the least direct gap 1.94 eV, as in HSE06. That is also its band gap.", "The transition across r²SCAN's least direct gap, at Γ, is forbidden or nearly so: its Kane energy 2|p|²/m is under 0.01 eV. The first transition at that point whose mean Kane energy is 1 eV or more lies 1.48 eV higher.", "Direct absorption that is under 1 per μm, but can still matter in a thick piece, begins at the least direct gap of 1.94 eV.", "Some polarisation reaches 1 per μm at 2.27 eV, and at 3.09 eV all of them do, a spread of 0.82 eV. By axis, it is first reached at 2.27 eV across c and 3.09 eV along c.", "Up to 9 eV, the mean ε₂, smoothed by 0.1 eV, has peaks of 6.4 at 5.3 eV, 6.9 at 6.1 eV, 6.9 at 7.1 eV and 7.0 at 7.9 eV.", "Light of 589 nm lies above the direct gap, so the index there is the real part of a complex one, which we haven't tested and which can change fast with the wavelength. The mean index rises by 0.1234 from 656 to 486 nm, for an Abbe number of 12.8, which doesn't count, since the crystal absorbs at or near those wavelengths.", "Sunlight (AM1.5G) offers 16.0 mA/cm² above the band gap of 1.94 eV, of which a film 500 nm thick on a mirror, with no reflection at its front, absorbs 8.9. With only the radiative loss of a perfect absorber with that gap, a film's efficiency would be 13.3%.", "Spin–orbit coupling, which is left out, narrows the least direct gap by 0.29 eV, and may move the onsets by as much. The absorption at 589 nm could then be much stronger.", "The remaining notes are on the crystal's structure and ground state.", "The crystal lies 115 meV per atom above another structure of this formula, a measured one (COD 1522145) in space group I4/mmm."]}, "run_times": {"this_property": ["HSE06 single point with band energies (10 atoms, 98 k-points, bands at 3 k-points): 24 s on 16 vCPUs (AMD EPYC).", "r²SCAN single point with independent-particle optics (10 atoms, 98 k-points, 141 bands, k·p interpolation between the k-points): 50 s on 4 vCPUs (AMD EPYC).", "r²SCAN single point with independent-particle optics (10 atoms, 98 k-points, 1 k-point for the optics, 63 empty bands): 11 s on 4 vCPUs (AMD EPYC).", "Together these used 10 vCPU-minutes."]}}